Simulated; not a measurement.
{"formula": "ZrSnGe2O7", "space_group": "C2", "property": "dielectric response", "method": {"name": "r²SCAN perturbation theory, at 0 K", "program": "dft"}, "notes": ["The indices and the reflectance, at normal incidence, hold well below the gap and above the vibrations, and the polarisability is by Clausius and Mossotti's relation. A single permittivity is a mean over directions, and the single index and the reflectance follow from the mean electronic permittivity. The principal indices are listed lowest first, and the birefringence is their spread.", "Tensors have x along a and y in the plane of a and b, and a Born tensor is that of the atom at its site's listed position, with a row for each direction of the field. An element's sites are numbered in the structure's order.", "The listed frequencies are harmonic, at Γ and transverse, with each degenerate set given once, and a negative one is imaginary. Stability away from Γ wasn't calculated.", "The values leave out spin–orbit coupling.", "The remaining notes are on the crystal's structure and ground state.", "The gap in r²SCAN is typically 20 to 30% too narrow, by our tests."], "caution": "Some of these results are doubtful; see the notes after them.", "values": {"static_permittivity": null, "electronic_permittivity": 4.21, "ionic_permittivity": null, "refractive_index": 2.05, "principal_refractive_indices": [2.001, 2.044, 2.107], "birefringence": 0.106, "reflectance_below_the_gap": 0.119, "electronic_polarisability_Å3_per_formula_unit": 18.6, "static_permittivity_tensor": null, "electronic_permittivity_tensor": [[4.44, 0, 0.04], [0, 4.18, 0], [0.04, 0, 4.01]], "born_charges_e": [{"site": "Zr", "mean": 5.41, "tensor": [[6.18, 0, -0.43], [0, 5.35, 0], [0.01, 0, 4.69]]}, {"site": "Sn", "mean": 3.43, "tensor": [[3.99, 0, 0.67], [0, 3.5, 0], [0.66, 0, 2.8]]}, {"site": "Ge", "mean": 3.86, "tensor": [[3.78, -0.07, 0.11], [0.03, 3.64, 0], [-0.07, -0.05, 4.17]]}, {"site": "O1", "mean": -2.21, "tensor": [[-3.25, 0, 0.55], [0, -1.56, 0], [0.56, 0, -1.82]]}, {"site": "O2", "mean": -2.36, "tensor": [[-1.7, 0.03, -0.92], [0.12, -2.64, 0.23], [-0.97, 0.27, -2.75]]}, {"site": "O3", "mean": -2.4, "tensor": [[-2.36, 0.59, -0.27], [0.63, -2.77, 1.17], [-0.16, 1.06, -2.07]]}, {"site": "O4", "mean": -2.42, "tensor": [[-3.18, -0.21, 0.68], [-0.03, -1.88, 0.85], [0.58, 0.79, -2.19]]}], "infrared_active_frequencies_cm-1": [-41, 80, 100, 137, 141, 147, 165, 203, 208, 237, 258, 278, 287, 291, 313, 326, 327, 363, 378, 381, 437, 449, 487, 695, 735, 735, 743, 753, 861, 888], "permittivity_that_each_adds": null, "other_optical_frequencies_cm-1": [], "highest_polar_longitudinal_frequency_cm-1": 912}, "structure": {"cell": {"a": 7.2, "b": 8.723, "c": 4.869, "beta": 100.3}, "sites": [["Zr", "2a", 0, 0, 0], ["Sn", "2a", 0, 0.4004, 0], ["Ge", "4c", 0.2196, 0.6837, 0.432], ["O", "2b", 0, 0.6179, 0.5], ["O", "4c", 0.1255, 0.1995, 0.2478], ["O", "4c", 0.1892, 0.849, 0.2248], ["O", "4c", 0.1984, 0.0336, 0.7517]], "relaxed_in": "r²SCAN", "starting_structure": "a calculated one from the Open Quantum Materials Database"}, "ground_state": {"method": "r²SCAN", "program": "dft", "energy_above_hull_meV_per_atom": 94, "magnetic_order": "none"}, "notes_on_the_results": {"notes": ["The static permittivity is too unsure to count as a result. A vibration at Γ is imaginary, at 41i cm⁻¹, so in r²SCAN the crystal would distort, unless zero-point motion or heat holds it. The ions' response holds only at a minimum. Moving the atoms along the vibration at 41i cm⁻¹ would lower the space group to P1. From the electrons and the real vibrations alone, the static permittivity would be 13.6 along b, and from 11.9 to 22.4 in the plane of a and c, with a mean of 16.0. That leaves out a polar vibration that came out imaginary or at zero, so a real crystal's value may be far higher for a field along that vibration's dipole.", "The lowest optical vibration's kinetic energy is 50% Sn, 38% O and 11% Ge, and the highest one's 96% O.", "By site, the lowest vibration's kinetic energy is 50% Sn, 23% O3, 11% O1 and 11% Ge."], "on_the_method": {"known_error": "In our tests against measurements, in r²SCAN, electronic permittivities under 5, in transition metals' compounds, were typically 10% off (4 crystals)."}}, "run_times": {"this_property": ["r²SCAN DFPT Γ-point phonons, permittivity and Born charges with their ground state (11 atoms, 64 k-points, further k-points of its own for the field's response): 47 s on 16 vCPUs (Intel Xeon)."]}}